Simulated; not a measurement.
{"material": "amorphous SiO₂/largely crystalline HfO₂ with an oxide layer of 75% Y and 25% Ti", "family": "dipole layers between amorphous silica and largely crystalline hafnia", "design": {"dopant": "Ti", "codopant": "Y", "share": 75}, "added_cations_1e14_per_cm2": {"Ti": 1.81, "Y": 5.44}, "method": "Learned potentials made this structure. NEP89 quenched the two films, and PET-MAD relaxed them, and then, with every mass set to 25 u, melted the middle of the stack at 5000 K, held it at 3200 K for 4.5 ps, cooled it to 1400 K in 9 ps and then to 100 K, and relaxed it. r²SCAN at 500 eV (PAW, Γ point, dipole correction) then relaxed it for up to 12 steps, towards 0.12 eV/Å. Atoms tagged 0 stayed where the potentials put them, and those tagged 2 moved as one body. The undoped stacks' and crystalline oxides' values were calculated beforehand in the DFT code, with the same PAW files. A threshold shift is the vacuum step of a blank, which is the same stack with a layer of HfO₂, less this stack's.", "check_against_measurements": "This method missed its check: for six elements, differences between mean shifts were 0.32 V off, where 0.25 was allowed and predicting no change gives 0.44. That supports a large change's direction, and not its size. The other quantities are unchecked. Measured with Ti alone, in other stacks: about +0.25 V for 1 nm of its oxide (Maeng et al., Applied Physics Letters 96, 082905, 2010). Measured with Y alone, in other stacks: −0.14 V for 0.1 nm of its oxide, and −0.22 V for 0.7 nm (Zheng et al., IEEE Transactions on Electron Devices, 2022).", "limits": "There is no silicon channel, gate metal or fixed charge, and the layer was put at the interface by hand. The potentials have no explicit long-range electrostatics. PET-MAD's energies favour large dipoles more than r²SCAN's do, so it probably exaggerates differences between layers. The slab's free faces can set its gap. The melt's height is fixed by an assumed volume for each oxide, which the added thickness mostly repeats.", "note": "This is one small glass. Its step scatters from glass to glass by 0.6 to 1.2 V, depending on the layer, so only the mean of many is a prediction. A state's shares are as the DFT code divides it among the atoms, and another division would give other shares.", "zero_of_the_shifts": "The blank only adds HfO₂ to HfO₂, which should shift nothing, yet its vacuum step lies 0.26 ± 0.05 V from that of the stack with no layer, for an unknown cause. So the zero of these shifts is unsure by about that much, and those from the blank were mostly more negative than the measured ones. This layer's mean shift is negative from the blank and positive from the stack with no layer, so the calculation doesn't show which way it moves a threshold.", "threshold_shift_of_all_cells_V": {"mean": -0.217, "standard_error": 0.07, "cells": 128, "mean_from_the_stack_with_no_layer": 0.047}, "r2SCAN": {"vacuum_step_hafnia_less_silica_eV": -1.349, "slab_gap_eV": 3.007, "highest_filled_state_shares": {"O": 0.95, "Si": 0.0, "Hf": 0.05, "Ti": 0.0, "Y": 0.0}, "lowest_empty_state_shares": {"O": 0.21, "Si": 0.01, "Hf": 0.01, "Ti": 0.75, "Y": 0.02}, "threshold_shift_V": -0.277, "largest_force_left_eV_per_angstrom": 0.067, "dopants": {"Ti": {"effective_coordination_number": 4.36, "oxygen_bond_angstrom": 1.861, "share_of_its_oxygens_on_Si": 0.5, "share_of_its_oxygens_on_Hf": 0.25}, "Y": {"effective_coordination_number": 5.07, "oxygen_bond_angstrom": 2.269, "share_of_its_oxygens_on_Si": 0.33, "share_of_its_oxygens_on_Hf": 0.63}}, "Si_O_Si_bridges": 43, "oxygens_on_one_Si": 10, "O_O_bonds": 0}, "structure_from_the_learned_potentials": {"cell_angstrom": [10.5, 10.5, 29.0], "elements": "O Si O O O O O O O O O O O Si Si Si O O Si Si O O O O Si Si O Si Si O Si O Si O O O O Si O Si Si O O O Si O O O O O Si O O O O O O O Si O Si O Si O O Si Si Si Si O O O O Hf O O O Hf O O O Hf O O Hf O O Hf Hf O O Hf O O O O Hf O O O O Hf Hf O Hf O Hf Hf O Hf O O O Hf O O Hf O O Hf O O O Hf Hf O Hf O O O O Hf Hf O O Hf O O O O O Hf O O O O Ti Y Ti O Y O O Y O O O O O O Y Y O O Y", "tags": "100110001110111100110010000011100110110001111101011010011110000111001100121121222111221122211111122121222221211212221121221121112212211221112221111111111111111111111", "positions_angstrom": [[4.32, 1.286, 18.007], [8.002, 7.991, 6.036], [7.133, 3.147, 7.407], [7.888, 6.515, 9.451], [2.579, 6.294, 10.865], [8.863, 3.274, 5.499], [6.727, 7.056, 5.649], [1.797, 2.548, 8.486], [7.716, 8.492, 12.493], [3.05, 2.669, 12.644], [2.654, 7.978, 12.868], [3.029, 1.208, 6.572], [7.653, 0.364, 11.569], [6.384, 1.178, 10.946], [10.002, 3.164, 12.047], [5.402, 5.12, 14.29], [7.755, 9.486, 5.374], [6.931, 1.698, 5.15], [4.269, 3.346, 11.919], [2.544, 7.857, 11.236], [6.109, 5.636, 7.782], [7.339, 0.576, 7.51], [10.276, 3.064, 10.433], [2.779, 5.827, 8.388], [5.842, 5.8, 6.195], [6.678, 1.872, 8.277], [9.803, 2.257, 7.955], [6.895, 0.259, 5.952], [4.836, 9.246, 9.516], [6.784, 0.884, 17.335], [10.323, 5.224, 14.003], [10.271, 7.116, 8.167], [10.006, 3.238, 6.636], [9.97, 9.801, 12.171], [3.286, 8.784, 15.55], [5.298, 10.439, 5.954], [7.972, 1.938, 14.913], [8.069, 3.322, 14.108], [10.113, 4.796, 7.082], [2.876, 5.554, 6.788], [8.895, 7.682, 8.825], [9.959, 10.383, 16.042], [8.377, 3.228, 12.508], [7.088, 2.07, 9.79], [8.508, 9.483, 11.451], [2.124, 10.478, 12.252], [8.03, 8.326, 7.62], [5.1, 5.98, 10.037], [1.516, 6.285, 6.203], [3.741, 3.958, 10.472], [0.88, 10.145, 11.273], [4.183, 9.732, 8.119], [5.491, 2.226, 11.79], [0.881, 2.665, 5.987], [4.234, 6.1, 6.064], [8.906, 8.827, 10.016], [6.882, 10.2, 19.773], [3.83, 8.576, 10.564], [3.548, 5.466, 9.864], [3.01, 3.944, 6.594], [10.464, 6.344, 6.743], [6.355, 4.455, 5.38], [4.367, 0.51, 7.157], [0.108, 4.612, 12.521], [0.57, 0.663, 10.014], [6.283, 6.565, 9.104], [2.219, 2.569, 6.906], [7.271, 3.165, 5.794], [0.367, 2.12, 9.241], [5.931, 8.151, 9.082], [9.401, 7.14, 5.737], [5.075, 1.674, 8.06], [5.752, 3.555, 18.319], [9.217, 10.125, 23.422], [3.982, 7.468, 20.158], [3.796, 9.92, 19.952], [5.717, 8.662, 22.029], [9.281, 10.17, 19.942], [2.217, 0.884, 21.842], [2.218, 3.41, 22.03], [7.468, 0.919, 23.798], [9.141, 6.672, 19.47], [7.876, 4.87, 19.461], [0.11, 4.953, 19.151], [7.466, 7.543, 22.318], [3.966, 6.169, 23.79], [2.673, 5.066, 17.686], [5.857, 1.465, 19.385], [2.218, 10.127, 23.423], [3.968, 8.977, 23.85], [9.215, 0.879, 21.839], [5.58, 8.668, 19.536], [0.61, 2.606, 20.244], [1.945, 0.189, 14.807], [5.747, 6.272, 18.145], [4.081, 2.101, 20.308], [8.606, 1.25, 16.714], [3.968, 0.919, 23.794], [2.218, 8.66, 22.031], [9.14, 8.593, 18.879], [5.718, 6.136, 21.837], [9.241, 3.206, 19.396], [3.967, 2.294, 22.323], [9.217, 3.405, 22.034], [5.717, 4.878, 23.419], [7.464, 3.729, 23.849], [3.966, 7.545, 22.32], [2.009, 4.283, 19.665], [7.466, 8.977, 23.845], [1.416, 9.475, 16.372], [7.524, 2.374, 20.209], [0.469, 3.726, 23.849], [9.387, 1.164, 18.679], [5.718, 10.128, 23.422], [9.219, 8.656, 22.031], [0.465, 6.167, 23.799], [2.485, 1.014, 19.594], [5.708, 6.734, 14.144], [9.221, 6.129, 21.838], [2.137, 8.556, 19.602], [2.212, 6.133, 21.84], [3.968, 3.728, 23.848], [2.278, 2.74, 18.408], [5.756, 5.284, 19.838], [0.467, 7.54, 22.324], [7.214, 8.977, 15.087], [3.926, 3.334, 17.272], [9.02, 6.253, 17.471], [0.468, 8.976, 23.85], [7.467, 6.17, 23.79], [5.106, 8.844, 17.633], [2.217, 4.877, 23.422], [7.466, 2.292, 22.324], [0.787, 10.095, 20.174], [2.055, 7.674, 17.786], [0.468, 2.291, 22.323], [5.717, 3.411, 22.028], [4.656, 5.019, 15.754], [0.532, 7.387, 20.228], [3.902, 4.715, 20.05], [5.72, 0.885, 21.841], [9.217, 4.876, 23.422], [0.465, 0.917, 23.794], [6.777, 4.257, 14.596], [7.19, 7.345, 20.198], [9.629, 6.652, 13.909], [3.039, 9.564, 13.689], [9.393, 8.685, 14.446], [6.272, 8.457, 13.736], [1.239, 8.651, 10.681], [1.855, 2.402, 14.252], [4.809, 4.564, 12.902], [5.478, 0.004, 10.299], [7.384, 4.88, 17.087], [0.167, 2.03, 12.943], [3.715, 2.27, 15.666], [4.912, 9.76, 13.713], [0.438, 7.899, 15.751], [8.802, 3.215, 17.418], [9.239, 4.224, 14.795], [0.684, 6.011, 16.899], [4.022, 6.984, 16.886], [1.113, 4.946, 14.983], [2.029, 10.218, 18.086], [4.949, 0.121, 16.302]]}, "structure_after_r2SCAN": {"cell_angstrom": [10.5, 10.5, 29.0], "elements": "O Si O O O O O O O O O O O Si Si Si O O Si Si O O O O Si Si O Si Si O Si O Si O O O O Si O Si Si O O O Si O O O O O Si O O O O O O O Si O Si O Si O O Si Si Si Si O O O O Hf O O O Hf O O O Hf O O Hf O O Hf Hf O O Hf O O O O Hf O O O O Hf Hf O Hf O Hf Hf O Hf O O O Hf O O Hf O O Hf O O O Hf Hf O Hf O O O O Hf Hf O O Hf O O O O O Hf O O O O Ti Y Ti O Y O O Y O O O O O O Y Y O O Y", "tags": "100110001110111100110010000011100110110001111101011010011110000111001100121121222111221122211111122121222221211212221121221121112212211221112221111111111111111111111", "positions_angstrom": [[4.496, 1.471, 17.629], [8.002, 7.991, 6.036], [7.133, 3.147, 7.407], [7.894, 6.526, 9.466], [2.608, 6.244, 10.875], [8.863, 3.274, 5.499], [6.727, 7.056, 5.649], [1.797, 2.548, 8.486], [7.754, 8.488, 12.35], [2.982, 2.642, 12.404], [2.657, 8.042, 12.793], [3.029, 1.208, 6.572], [7.676, 0.391, 11.558], [6.386, 1.17, 10.936], [10.002, 3.229, 11.917], [5.384, 5.213, 14.026], [7.755, 9.486, 5.374], [6.931, 1.698, 5.15], [4.244, 3.321, 11.769], [2.534, 7.82, 11.184], [6.109, 5.636, 7.782], [7.339, 0.576, 7.51], [10.33, 3.032, 10.351], [2.779, 5.827, 8.388], [5.842, 5.8, 6.195], [6.678, 1.872, 8.277], [9.803, 2.257, 7.955], [6.895, 0.259, 5.952], [4.845, 9.234, 9.498], [6.934, 1.003, 17.035], [10.303, 5.3, 13.767], [10.271, 7.116, 8.167], [10.006, 3.238, 6.636], [10.005, 9.832, 12.072], [3.434, 8.964, 15.255], [5.298, 10.439, 5.954], [7.912, 2.038, 14.637], [8.034, 3.413, 13.835], [10.113, 4.796, 7.082], [2.876, 5.554, 6.788], [8.895, 7.682, 8.825], [10.055, 10.496, 15.734], [8.36, 3.301, 12.253], [7.087, 2.064, 9.784], [8.538, 9.525, 11.37], [2.156, 10.493, 11.987], [8.03, 8.326, 7.62], [5.108, 6.002, 10.039], [1.516, 6.285, 6.203], [3.793, 3.915, 10.298], [0.88, 10.083, 11.108], [4.183, 9.732, 8.119], [5.487, 2.223, 11.764], [0.881, 2.665, 5.987], [4.234, 6.1, 6.064], [8.931, 8.885, 9.941], [7.11, 10.339, 19.399], [3.814, 8.537, 10.495], [3.569, 5.459, 9.83], [3.01, 3.944, 6.594], [10.464, 6.344, 6.743], [6.355, 4.455, 5.38], [4.367, 0.51, 7.157], [0.057, 4.726, 12.273], [0.526, 0.583, 9.862], [6.294, 6.568, 9.102], [2.219, 2.569, 6.906], [7.271, 3.165, 5.794], [0.38, 2.078, 9.186], [5.95, 8.154, 9.063], [9.401, 7.14, 5.737], [5.075, 1.674, 8.06], [5.961, 3.717, 17.933], [9.423, 10.306, 22.996], [4.176, 7.647, 19.743], [4.046, 10.114, 19.558], [5.923, 8.842, 21.603], [9.485, 10.313, 19.548], [2.423, 1.065, 21.416], [2.424, 3.59, 21.604], [7.674, 1.099, 23.372], [9.336, 6.848, 19.063], [8.079, 5.038, 19.058], [0.278, 5.14, 18.742], [7.672, 7.724, 21.892], [4.172, 6.35, 23.364], [2.801, 5.242, 17.344], [6.053, 1.597, 19.008], [2.424, 10.307, 22.997], [4.174, 9.158, 23.424], [9.421, 1.06, 21.413], [5.8, 8.824, 19.145], [0.799, 2.794, 19.835], [2.078, 0.359, 14.537], [5.948, 6.431, 17.759], [4.28, 2.295, 19.897], [8.727, 1.394, 16.393], [4.174, 1.1, 23.367], [2.424, 8.84, 21.605], [9.381, 8.762, 18.438], [5.924, 6.316, 21.411], [9.427, 3.376, 19.008], [4.173, 2.475, 21.897], [9.423, 3.585, 21.608], [5.923, 5.059, 22.993], [7.67, 3.91, 23.422], [4.172, 7.726, 21.894], [2.18, 4.473, 19.274], [7.672, 9.158, 23.419], [1.544, 9.616, 16.053], [7.703, 2.545, 19.799], [0.675, 3.907, 23.422], [9.572, 1.324, 18.308], [5.924, 10.308, 22.996], [9.425, 8.837, 21.604], [0.671, 6.348, 23.372], [2.698, 1.19, 19.192], [5.66, 6.825, 13.863], [9.427, 6.309, 21.412], [2.352, 8.739, 19.221], [2.418, 6.314, 21.414], [4.174, 3.909, 23.422], [2.445, 2.907, 18.024], [5.955, 5.402, 19.424], [0.673, 7.72, 21.898], [7.179, 9.062, 14.889], [4.102, 3.506, 16.936], [9.184, 6.434, 17.062], [0.674, 9.156, 23.424], [7.673, 6.351, 23.364], [5.28, 9.008, 17.264], [2.423, 5.058, 22.996], [7.672, 2.472, 21.898], [0.988, 10.272, 19.778], [2.221, 7.847, 17.421], [0.674, 2.472, 21.896], [5.923, 3.592, 21.602], [4.69, 5.144, 15.496], [0.74, 7.565, 19.813], [4.092, 4.878, 19.611], [5.926, 1.066, 21.415], [9.423, 5.057, 22.996], [0.671, 1.097, 23.368], [6.769, 4.381, 14.29], [7.422, 7.533, 19.785], [9.636, 6.738, 13.739], [3.123, 9.708, 13.423], [9.402, 8.75, 14.318], [6.274, 8.546, 13.509], [1.212, 8.561, 10.584], [1.899, 2.583, 14.114], [4.705, 4.592, 12.718], [5.495, -0.023, 10.301], [7.588, 5.043, 16.686], [0.133, 2.175, 12.925], [3.856, 2.462, 15.324], [5.009, 9.902, 13.382], [0.616, 8.029, 15.395], [8.973, 3.357, 17.042], [9.183, 4.333, 14.542], [0.854, 6.164, 16.554], [4.183, 7.157, 16.562], [1.112, 4.963, 14.703], [2.256, 10.38, 17.711], [5.09, 0.27, 15.946]]}, "run_times": ["melt and quench of 2 cells with the learned potential PET-MAD, 64 runs (165 atoms): 2,120 to 9,281 s each on 4 vCPUs (AMD EPYC, Intel Xeon).", "r²SCAN relaxation, 128 runs (165 atoms): 113 to 1,138 s each on 16 vCPUs (AMD EPYC, Intel Xeon).", "HSE06 single point, 4 runs (165 atoms): 720 to 931 s each on 16 vCPUs (Intel Xeon)."]}